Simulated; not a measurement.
{"formula": "Sb3AsS6", "space_group": "Pmc2_1", "property": "Seebeck coefficient against doping and temperature", "of": {"carriers": "holes"}, "method": {"name": "Boltzmann equation at a constant relaxation time, on HSE06's bands with spin–orbit coupling, as our own script fitted them to its levels and r²SCAN's", "program": "The DFT code and BoltzTraP2 26.3.1", "known_error": "In our only tests with gaps over 1 eV in r²SCAN, on three oxides and TiCoSb, whose gaps reach 2.2 eV, it fell short of all 14 measured coefficients, typically by a third. Our checks add no k-points between the lines that a note describes, so a value can occasionally be off by several times what they show, above all where many bands cross near an edge, as in a supercell."}, "notes": ["Each mass is that of one parabolic band with as many holes and the same conductivity or Seebeck coefficient.", "The values without an axis are for grains of all orientations side by side.", "While one sign of carrier conducts, the coefficient depends on how the relaxation time changes with energy, and not on its length. The second set of values has scattering in proportion to the density of states, which in doped crystals missed measurements by more, nearly always falling short, and sometimes had the wrong sign.", "Doping only moves the Fermi level in the static crystal's bands, which is crude at 10²¹ per cm³. Phonon drag and polarons are left out, and whether the crystal can be so doped or so heated isn't calculated.", "The remaining notes are on the crystal's structure and ground state.", "Without spin–orbit coupling, a narrow gap in r²SCAN+rVV10 of a compound of Sb, Te, Hg or Tl can be too wide as well as too narrow."], "caution": "Some of these results are doubtful; see the notes after them.", "values": {"net_doping_per_cm3": [1e+18, 1e+19, 1e+20, 1e+21], "seebeck_coefficient_microvolt_per_K": {"300 K": [619, 421, 229, 57], "600 K": [695, 497, 300, 117], "900 K": [741, 547, 349, 164]}, "seebeck_coefficient_with_scattering_by_density_of_states_microvolt_per_K": {"300 K": [554, 358, 180, 38], "600 K": [653, 455, 261, 85], "900 K": [675, 504, 308, 123]}, "seebeck_coefficient_by_axis_microvolt_per_K": {"a": {"300 K": [651, 453, 257, 72], "600 K": [718, 520, 322, 132], "900 K": [756, 563, 365, 174]}, "b": {"300 K": [602, 404, 211, 31], "600 K": [669, 471, 274, 90], "900 K": [720, 523, 326, 148]}, "c": {"300 K": [582, 384, 192, 36], "600 K": [660, 462, 265, 86], "900 K": [712, 516, 319, 142]}}, "conductivity_over_relaxation_time_1e18_per_ohm_m_s": {"300 K": [0.018, 0.18, 1.7, 14], "600 K": [0.015, 0.15, 1.4, 12], "900 K": [0.013, 0.13, 1.3, 11]}, "conductivity_over_relaxation_time_by_axis_1e18_per_ohm_m_s": {"a": {"300 K": [0.025, 0.25, 2.5, 26], "600 K": [0.025, 0.25, 2.5, 24], "900 K": [0.024, 0.24, 2.3, 22]}, "b": {"300 K": [0.017, 0.17, 1.6, 9.3], "600 K": [0.011, 0.11, 1.1, 7.6], "900 K": [0.0087, 0.087, 0.85, 6.7]}, "c": {"300 K": [0.013, 0.13, 1.2, 6.1], "600 K": [0.008, 0.079, 0.75, 5.0], "900 K": [0.0059, 0.059, 0.57, 4.4]}}, "undoped_seebeck_coefficient_microvolt_per_K": {"900 K": -487}, "undoped_seebeck_coefficient_with_scattering_by_density_of_states_microvolt_per_K": {"900 K": -777}, "undoped_seebeck_coefficient_by_axis_microvolt_per_K": {"a": {"900 K": -577}, "b": {"900 K": -167}, "c": {"900 K": null}}, "undoped_conductivity_over_relaxation_time_1e18_per_ohm_m_s": {"900 K": 0.0015}, "undoped_conductivity_over_relaxation_time_by_axis_1e18_per_ohm_m_s": {"a": {"900 K": 0.0034}, "b": {"900 K": 0.00059}, "c": {"900 K": 0.0004}}, "undoped_carriers_of_each_sign_per_cm3": {"900 K": 2.4e+16}, "fermi_level_below_the_valence_band_top_eV": {"300 K": [-0.12, -0.06, 0.01, 0.12], "600 K": [-0.3, -0.18, -0.06, 0.1], "900 K": [-0.5, -0.32, -0.14, 0.08]}, "conductivity_mass_in_electron_masses": {"300 K": [1.5, 1.5, 1.6, 2.1], "600 K": [1.9, 1.9, 2.0, 2.3], "900 K": [2.2, 2.2, 2.2, 2.5]}, "seebeck_mass_in_electron_masses": {"300 K": [2.6, 2.6, 2.6, 1.9], "600 K": [2.4, 2.4, 2.4, 2.2], "900 K": [2.3, 2.3, 2.3, 2.3]}, "highest_power_factor_over_relaxation_time_1e10_W_per_m_K2_s": {"300 K": 10, "600 K": 19, "900 K": 30}, "doping_at_that_power_factor_per_cm3": {"300 K": 2e+20, "600 K": 5e+20, "900 K": 1e+21}, "seebeck_coefficient_at_that_power_factor_microvolt_per_K": {"300 K": 163, "600 K": 173, "900 K": 164}, "gap_of_these_bands_eV": 1.42}, "structure": {"cell": {"a": 3.766, "b": 11.061, "c": 11.528}, "sites": [["Sb", "2a", 0, 0.0827, 0], ["Sb", "2a", 0, 0.2861, 0.3198], ["Sb", "2b", 0.5, 0.2232, 0.6129], ["As", "2b", 0.5, 0.4296, 0.9162], ["S", "2a", 0, 0.0628, 0.6706], ["S", "2a", 0, 0.3148, 0.8452], ["S", "2a", 0, 0.3834, 0.512], ["S", "2b", 0.5, 0.1324, 0.4167], ["S", "2b", 0.5, 0.1965, 0.0947], ["S", "2b", 0.5, 0.4495, 0.257]], "relaxed_in": "r²SCAN+rVV10", "starting_structure": "a calculated one from the Materials Project"}, "ground_state": {"method": "r²SCAN+rVV10", "program": "dft", "energy_above_hull_meV_per_atom": 20, "magnetic_order": "none"}, "notes_on_the_results": {"notes": ["The bands are r²SCAN's, corrected by a fit to HSE06's own levels at 38 k-points. Near the edges the fit misses a point that is left out of it by about 5 meV, on average.", "The bands have a gap of 1.42 eV, against a gap of 1.04 eV in r²SCAN with spin–orbit coupling.", "Within 0.3 eV of their top, the valence bands have maxima at Γ (one valley), at the zone-boundary point k = (0, 0, 0.5) (one valley, shared by 2 bands, 0.01 eV lower), at the zone-boundary point k = (0, 0.5, 0) (one valley, 0.03 eV lower), at the zone-boundary point k = (0, 0.5, 0) (one valley, 0.08 eV lower) and further off at other points. Here k is in the reciprocal axes of the conventional cell. Valleys with a barrier of under 15 meV between them count as one. Where two bands cross, the interpolation can make the crossing look like a valley.", "The sums count the calculated bands' states within 1.2 eV of the band edges, with BoltzTraP2's limit on the Fermi function's argument (fd._FD_XMAX) set to 60. For the second set, our script finds the mean squared velocity at each energy in bins of 0.005 meV, on up to eight randomly shifted k-meshes.", "BoltzTraP2 interpolated the bands from 232 k-points that symmetry leaves distinct, and misses further points near the edges by about 2 meV. The crystal's lattice planes lie up to 11.5 Å apart, so each k-point near a band edge was put on a line of 12 across the zone, at right angles to those planes. As a check, the sums were repeated with lines of half as many, and with a Fourier series that is smoother from one line to the next, each time with other random shifts. That changes the given tables of Seebeck coefficients and conductivities by 4% or less, with a coefficient's size taken as at least 86 μV/K and at most 500. Any that it changes by over 5%, or doesn't give, is null, as is an axis's coefficient wherever its conductivity is. So is any mass or power factor that rests on one, or itself changes by over 10%, or whose best doping isn't settled.", "At 900 K and light doping, the undoped crystal's own electrons and holes shrink the second set's values. Those values then hang on the gap.", "The undoped values hang on the gap, and the coefficient above all on the assumption that electrons and holes have the same relaxation time. At 900 K they hold only for a perfect crystal, since a real one's defects can outnumber so few carriers. At 300 and 600 K so few carriers cross the gap that they aren't given.", "The highest power factor is sought among the dopings of 10¹⁷ to 10²¹ per cm³ that give the coefficient the carriers' own sign, and leave the Fermi level within 0.5 eV of the gap. At 900 K it is still rising at one of those limits."]}, "run_times": {"this_property": ["r²SCAN single point, 2 runs (20 atoms): 19 s (20 k-points) and 45 s (90 k-points) on 4 vCPUs (Intel Xeon).", "r²SCAN single point with band energies (20 atoms, 20 k-points, bands at 60 k-points): 15 s on 16 vCPUs (AMD EPYC).", "r²SCAN single point with band energies, 2 runs (20 atoms, 20 k-points): 26 s (bands at 26 k-points) and 27 s (bands at 19 k-points) on 4 vCPUs.", "r²SCAN+SOC single point with band energies, 7 runs (20 atoms, 20 k-points): from 20 s (bands at 8 k-points) to 2.5 min (bands at 57 k-points) on 16 vCPUs, summing to 9.2 min.", "Gaussian-process model of a hybrid's correction to the bands, 3 runs: 1 to 2 s each on 4 vCPUs (Intel Xeon), summing to 5 s.", "HSE06+SOC single point with band energies, 5 runs (20 atoms, 12 k-points, bands at 6 k-points, light settings): 3.2 to 4.7 min each on 32 vCPUs (AMD EPYC), summing to 21 min.", "BoltzTraP2, band interpolation and Boltzmann transport, 3 runs (20 atoms, 30 bands): from 15 s to 21 s (both of those: 232 irreducible k-points) on 4 vCPUs (AMD EPYC), summing to 56 s.", "BoltzTraP2, band interpolation and search for valleys (20 atoms, 30 bands, 125 irreducible k-points): 3 s on 4 vCPUs (AMD EPYC).", "Together these used 14 vCPU-hours."]}}